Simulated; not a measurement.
{"formula": "NaIn2VF6", "space_group": "R-3m", "property": "orbital make-up of the electronic states", "method": {"name": "r²SCAN+U (U = 1 eV on V), with Löwdin's projections of the states", "program": "our DFT code", "known_error": "In our tests on eleven compounds of Cr to Ni, VASP's U, which acts on other orbitals than our DFT code's, gave the d states 1 to 9 points more of the valence edge, in one made the lowest empty state another band's, and moved the d states' centre up by up to 0.4 eV and the anion's p down by up to 0.6 in the five where those were compared, while another choice of orbitals often changes a share by 10 to 60% of itself."}, "notes": ["Our DFT code projects the states on free atoms' orbitals, made orthogonal by Löwdin's method, and our own script averages over energy, so counts and shares are approximate.", "A shell's centre is the mean energy of the middle 80% of its filled states, over all its element's atoms, and its marks are the means around their 10% and 90% points. Its count includes its share of the bonds, so a formally empty shell has one too.", "What a shell has below the lowest energy that is counted, as in the 2s bands of N, O and F, is left out, so its count can be short.", "Energies are from the valence-band top, and states are counted down to −12 eV, or −17 for In 5s. A shell may have gaps between its marks, so its centre is a mean and needn't be a level. Weight in a distant band can pull a mark far out, and the centre too.", "The U lowers the filled states of the shell that it acts on and raises the empty ones, so these figures depend on its size.", "The shares of the highest filled and the lowest empty state are means over any states that are degenerate with them. Those within 0.3 eV can differ, since a flatter band nearby can outweigh that state.", "The rest of the states lies in shells that aren't named, such as most elements' outer s, or in no orbital, as between the atoms. Most metals' empty p shells aren't projected on, so their neighbours' counts and shares take in part of that weight.", "These states are calculated without spin–orbit coupling, which would split In 5p.", "The remaining notes are on the crystal's structure and ground state.", "In our tests on five chlorides and bromides, the gap in r²SCAN with a U was up to 1.5 eV too narrow. We have tested no fluoride, whose gap may be several eV too narrow.", "r²SCAN+U can choose the wrong magnetic order, or give one to a crystal that really has none."], "caution": "The crystal's structure or ground state is in some doubt; see the notes after the results.", "structure": {"cell": {"a": 5.933, "c": 14.936}, "sites": [["Na", "3a", 0, 0, 0], ["In", "6c", 0, 0, 0.2425], ["V", "3b", 0, 0, 0.5], ["F", "18h", 0.157, 0.843, 0.5735]], "relaxed_in": "r²SCAN+U (U = 1 eV on V)", "starting_structure": "a calculated one from the Alexandria database"}, "values": {"filled_shells": {"In 5s": {"electrons_per_atom": 1.8, "centre_eV": -1.93, "lower_mark_eV": -5.9, "upper_mark_eV": -0.9}, "In 5p": {"electrons_per_atom": 0.4, "centre_eV": -4.7, "lower_mark_eV": -5.9, "upper_mark_eV": -1.6}, "V 3d": {"electrons_per_atom": 2.9, "centre_eV": -2.44, "lower_mark_eV": -5.9, "upper_mark_eV": -0.1}, "F 2p": {"electrons_per_atom": 5.6, "centre_eV": -4.69, "lower_mark_eV": -5.9, "upper_mark_eV": -3.5}}, "shares_within_0.3_eV_of_the_valence_band_top_percent": {"V 3d": 75, "F 2p": 20, "In 5s": 3, "In 5p": 1, "the rest": 1}, "shares_within_0.3_eV_of_the_conduction_band_bottom_percent": {"V 3d": 88, "F 2p": 10, "In 5p": 1, "the rest": 1}, "shares_of_the_highest_filled_state_percent": {"V 3d": 61, "F 2p": 27, "In 5s": 11, "the rest": 1}, "shares_of_the_lowest_empty_state_percent": {"V 3d": 90, "F 2p": 6, "In 5p": 4}, "other_spins_edge_below_the_valence_band_top_eV": 0.78, "other_spins_edge_above_the_conduction_band_bottom_eV": 1.06, "top_and_bottom_have_opposite_spins": false}, "ground_state": {"method": "r²SCAN+U", "program": "our DFT code", "energy_above_hull_meV_per_atom": 50, "magnetic_order": "ferromagnetic", "kind_of_order_is_decided_in_this_method": false}, "notes_on_the_results": {"notes": ["The remaining notes are on the crystal's structure and ground state.", "The crystal's relaxation began in space group C2/m with 10 atoms in the primitive cell, and ended within 0.03 Å of the higher symmetry of space group R-3m.", "The magnetic order is undecided, since the lowest states are too close to rank with confidence.", "The gap depends on the order: in r²SCAN+U and on the same k-points, another state, with opposed spins and no net moment, has a gap that is 0.07 eV wider.", "The electrons with a U may settle in several states, and this is the lowest that a search found in this cell."]}, "run_times": {"this_property": ["Our DFT code, r²SCAN+U single point with density of states (10 atoms, 6×6×6 k-mesh, 13×13×13 k-mesh for the density of states, spin-polarised): 60 s on 16 vCPUs (Intel Xeon)."]}}